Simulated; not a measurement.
{"reaction": "[SbOCl₂(OH)₃]²⁻ + 2 H⁺ + 2 e⁻ ⇌ [SbCl₂(OH)₃]²⁻ + H₂O", "what": "Reduction of Sb(V) with 2 × chloride, at a net charge of −2, to Sb(III), with a proton for each electron", "ligand": {"name": "chloride", "as_a_neutral_molecule": "HCl", "SMILES_without_its_movable_protons,_and_with_its_donors_numbered": "[Cl-:1]"}, "about": "An equilibrium in water at 25 °C and infinite dilution, of the sort that decides what wet etches, cleans and polishes dissolve and keep in solution. A complex here has one central atom, and is given in its lowest form found, with whatever number of bound waters that has. Ions and ligands are crossed to fill series, so many of these species would really precipitate, polymerise or react further, or form too slowly to be seen, and none of that is considered.", "series": ["Reduction of M(V) with 2 × chloride, at a net charge of −2, to M(III), with a proton for each electron", "Reduction of Sb(V) with 2 × L, at a net charge of −2, to Sb(III), with a proton for each electron", "Reduction of Sb(V) with n × chloride, at a net charge of −2, to Sb(III), with a proton for each electron", "Reduction of Sb(V) with 2 × chloride, at a net charge of q, to Sb(III), with a proton for each electron"], "method": {"solvent": "There are two models of the water, both inside a continuum. The fuller one gives each solute 12 explicit outer waters, beyond any that are bound to its centre. The other has no outer waters. The continuum has no hydrogen bonds, and hydrates small or highly charged ions too weakly, so without outer waters a reaction that neutralises charge is often too favourable by many powers of ten.", "structures": "The learned potential OrbMol-v2, with a cheap continuum and corrections from DFT, searched the number of bound waters, the donors, the protons' places, the shape and the conformation. The lowest forms were then relaxed in B3LYP-D4 by PySCF, in C-PCM water with SMD's radii, with def2-SVP on H to F, def2-TZVP on heavier atoms (less the main groups' f functions), and diffuse functions on N, chalcogens and halogens. They were ranked by their free energy in ωB97M-V, the main method, less 8 kJ/mol for each bound water, which is our estimate of its gain from outer waters. The lowest was given outer waters, as were any close second and any likely form with one or two more bound waters, which may last only among outer ones. The lowest of those was then taken, by that method and the potential's vibrations, or by DFT's own where those were in doubt. It's used in every method. The model with no outer waters uses the form from which that cluster was begun, which needn't be its own lowest. Except under its clusters, a species is described below as it is with no outer waters.", "outer_waters": "The learned potential searched about 250 arrangements of the outer waters on that form, and B3LYP-D4 relaxed the whole of the likeliest cluster in which the solute keeps its protons and ligands. Its vibrations are from one-sided differences of DFT's forces, less the potential's estimate of their anharmonic error. A solute X has the chemical potential of X(H₂O)₁₂, less that of (H₂O)₁₂ at a twelfth of the liquid's concentration. One minimum so stands for the liquid's many arrangements. Bound waters may come off as it relaxes, which leaves more than 12 outer ones, and those further ones are subtracted at water's own chemical potential. The solute's conformation isn't searched again among the waters, so it may keep an inner hydrogen bond that they would really open. A free ligand, or an ion with only water's ligands, usually has the mean of two or three independent searches. Any CCSD(T) value with outer waters is ωB97M-V's, plus what CCSD(T) changes in the reaction without them, in which each proton is for this counted as H₃O⁺ less H₂O. There is none if a species has another form among the waters.", "free_energies": "All methods share the terms for nuclear motion: a rigid rotor with B3LYP-D4's unscaled harmonic vibrations, from differences of its forces, with Grimme's free-rotor entropy for modes under about 100 cm⁻¹. Small imaginary wavenumbers, which waters' nearly free turns often give, count as real. The terms include the spin's multiplicity and the symmetry number, which for a complex and its clusters is that of its donors on the nearest ideal polyhedron, halved if it's chiral and its ligand isn't. A linear complex has the whole molecule's, if that is larger. Other forms, conformers and orbital degeneracy aren't counted. Solutes are at 1 mol/L, and water is the pure liquid.", "energies": "Final energies are single points by PySCF, in the def2-TZVPD basis with density fitting, in SMD's continuum of water at 25 °C, with SMD18's radii for Br and I and at least 2 Å for each metal. Elements past Kr have def2's scalar-relativistic core potentials, and there is no other relativity, no spin–orbit coupling and no counterpoise correction. The second continuum is C-PCM, with 1.2 times the van der Waals radii (1.32 Å for H, and at least 2.4 Å for metals) and no surface tensions. The values in a vacuum are on the same structures. There most ions with two or more negative charges don't bind their last electrons, which only the basis holds in. CCSD(T) is a composite estimate of its basis limit in a vacuum, with ωB97M-V's solvation energy added: Hartree–Fock in quadruple zeta, MP2's correlation extrapolated from triple and quadruple zeta (both by PySCF), and Psi4's DLPNO-CCSD(T) less its local MP2 in triple zeta, with its normal cut-offs, but for a tight one on pairs and looser ones on triples. The bases are jun-cc-pV(n+d)Z for H, B to F and Al to Cl, cc-pwCVnZ for the d block, and aug-cc-pwCVnZ less its highest diffuse shell for the heavier p block, with core potentials from Cu on. The d block's outer cores and the heavier p block's d shells are correlated, and other cores are frozen. On 14 small reactions of ours, the local approximation was 0.014 eV (0.6% of their mean size) from canonical CCSD(T) on average, and at most 0.04 eV (3%), and bound every complex a little too weakly.", "water": "With outer waters, a water molecule's chemical potential is the step from (H₂O)₁₂ to (H₂O)₁₃, by the means of about 16 searches of each. Without them, it's that of one molecule in the continuum, at 55.34 mol/L.", "electrons": "The electron is at the standard hydrogen electrode, with H₂ gas at 1 bar calculated in the same method.", "properties": "Charges, spins and Wiberg's bond orders are of ωB97M-V's orbitals in SMD, in intrinsic atomic orbitals that are built on the free atoms' Hartree–Fock orbitals. The frontier levels are that calculation's too, where the lowest empty one is often a diffuse state, and the dipole is about the centre of mass.", "tests": "Of 464 species that were searched again with twice the starts, 13 came out over 14 kJ/mol lower with outer waters, which is 2.5 powers of ten in a constant, and 13 as much higher. The largest fall was 25 kJ/mol. Of 925 searches of outer waters on ions that had several, 1 ended over 25 kJ/mol above their middle one, or the lower of two. Such a stray is left out, but wouldn't be noticed in a complex with a ligand, which nearly always has only one. In 189 reactions with no outer waters, ωB97M-V/def2-QZVPPD was 2.9 kJ/mol from the main method on average (4.2% of their free energies' mean size). In 189 reactions with no outer waters, ωB97M-V by Psi4 was 0.9 kJ/mol from the main method on average (1.3% of their free energies' mean size).", "runs": "The runs below include those on rival forms, whose warnings needn't apply to the forms that are used."}, "no_value_with_outer_waters": "No cluster of [SbCl₂(OH)₃]²⁻ lasted in DFT: in 5 attempts, a ligand came off the centre.", "results": [{"model": "with no outer waters", "equation": "[SbOCl₂(OH)₃]²⁻ + 2 H⁺ + 2 e⁻ ⇌ [SbCl₂(OH)₃]²⁻ + H₂O", "known_error": "Against 76 potentials that were measured, or follow from measured constants, ωB97M-V's values with no outer waters were 0.47 V off on average (83% of their mean size), with a mean error of +0.43. The other methods' average misses were: PBE0-D3(BJ) 0.36, r²SCAN-D4 0.27, LC-ωPBE-D3(BJ) 0.44, CCSD(T) 0.29 (on 12). Between like-charged cases that differ only in the ion or the ligand, the 104 changes were off by 29% of their measured mean size, and 99% of the 83 of 0.2 V or more had the right sign. Within one oxidation state, the 46 changes were off by 18% of their measured mean size, and 100% of the 35 of 0.2 V or more had the right sign. The check of ωB97M-V, whose marks were 0.3 V, 50% and 85%, was missed. For the 2 with this case's charges, the mean error was −0.19. For the 2 with this ion, the mean error was +0.18. For the 6 with this ligand, the mean error was +0.51, with a standard deviation of 0.38.", "standard potential against the hydrogen electrode, in V": {"ωB97M-V": 0.96, "PBE0-D3(BJ)": 0.95, "r²SCAN-D4": 0.81, "LC-ωPBE-D3(BJ)": 0.88, "CCSD(T)": 0.9}, "agreement": "The 5 methods agree in sign, and span 0.15, or 16% of ωB97M-V's value. They share the structures and the model of the water, whose errors aren't in that spread.", "in_another_continuum": {"ωB97M-V in C-PCM": 1.09}}], "change_per_unit_of_pH_V": -0.059, "free_energy's_parts_kJ_per_mol, with H₂ as the reductant": {"ωB97M-V energy in a vacuum": -278.0, "ωB97M-V SMD solvation": 70.5, "B3LYP-D4 nuclear motion, with spin and symmetry": 22.1, "total with no outer waters": -185.4}, "species": [{"species": "[SbOCl₂(OH)₃]²⁻", "spin": "singlet", "coordination_number": 6, "shape": "octahedral", "opposite_each_other": ["Cl and OH", "Cl and OH", "O and OH"], "bonds_to_the_centre": [{"donor": "Cl", "B3LYP-D4_lengths_Å": [2.568, 2.578], "ωB97M-V_bond_orders": [0.46, 0.45]}, {"donor": "O", "B3LYP-D4_lengths_Å": [1.893], "ωB97M-V_bond_orders": [0.94]}, {"donor": "OH", "B3LYP-D4_lengths_Å": [2.024, 2.033, 2.036], "ωB97M-V_bond_orders": [0.55, 0.54, 0.55]}], "ωB97M-V_charges_e": {"Sb": 2.13, "Cl, on average": -0.61, "OH, on average": -0.57, "O": -1.2}, "most_positive_proton": {"on": "O", "ωB97M-V_charge_e": 0.39, "B3LYP-D4_bond_length_Å": 0.971}, "ωB97M-V_levels_eV": {"highest filled": -9.49, "lowest empty": 0.042}, "ωB97M-V_dipole_D": 9.05, "ωB97M-V_SMD_solvation_energy_kJ_per_mol": -845.1, "CCSD_T1_diagnostic": 0.0157, "B3LYP-D4_zero_point_energy_kJ_per_mol": 113.5, "symmetry_number": 1, "searched": {"relaxations by the learned potential": 132, "constitutions ranked by DFT": 4, "forms that DFT began to relax": 7}, "B3LYP-D4_harmonic_wavenumbers_cm⁻¹": "108 114 132 165 176 190 194 200 216 234 246 254 264 273 483 503 530 692 873 890 919 3759 3778 3780", "B3LYP-D4_atoms_Å": "Sb 0.000 0.000 0.000; Cl -1.425 -0.948 1.915; Cl 0.407 -2.436 -0.740; O 0.973 0.652 -1.662; O -1.682 -0.160 -1.136; O -0.646 1.863 0.459; O 1.559 0.092 1.071; H -1.815 -1.096 -1.361; H 0.361 0.637 -2.415; H -1.538 2.006 0.103", "its_clusters_with_outer_waters": [{"hydrogen_bonds_given_to_the_outer_waters": 3, "hydrogen_bonds_taken_from_them": 9, "ωB97M-V_charge_on_them_e": -0.53, "B3LYP-D4_bonds_to_the_centre_Å": {"Cl": [2.533, 2.543], "O": [1.914], "OH": [2.01, 2.011, 2.042]}, "ωB97M-V_chemical_potential_less_that_with_no_outer_waters_kJ_per_mol": -21.9}], "the_first_cluster's_B3LYP-D4_atoms_Å": "Sb 0.000 0.000 0.000; Cl -1.065 -1.520 1.724; Cl 1.021 -2.074 -1.060; O 0.721 1.120 -1.507; O -1.654 -0.396 -1.131; O -0.977 1.559 0.810; O 1.575 0.257 1.057; H -1.851 -1.363 -1.181; H 0.134 1.089 -2.292; H -1.927 1.571 0.569; O -3.639 1.215 -0.217; H -3.056 0.520 -0.610; H -4.183 0.746 0.433; O 3.921 0.463 -0.255; H 4.069 1.431 -0.187; H 3.020 0.345 0.156; O 2.548 -1.332 2.875; H 2.260 -0.985 3.733; H 2.097 -0.745 2.183; O -1.270 0.755 -3.560; H -1.570 0.288 -2.741; H -1.838 1.538 -3.622; O 1.784 3.632 -1.411; H 1.361 2.738 -1.397; H 1.191 4.218 -0.886; O 0.196 5.306 0.152; H 0.121 4.751 0.974; H 0.711 6.082 0.419; O 3.961 3.261 0.225; H 3.210 3.445 -0.393; H 3.509 3.026 1.066; O 2.415 2.359 2.369; H 2.047 1.558 1.876; H 2.815 2.005 3.177; O -0.034 3.626 2.271; H -0.441 2.876 1.768; H 0.875 3.290 2.446; O 1.339 -3.761 2.352; H 0.522 -3.406 1.963; H 1.836 -2.939 2.580; O 5.132 -0.682 1.983; H 4.292 -0.950 2.416; H 4.815 -0.254 1.154; O -2.023 -3.141 -1.377; H -2.382 -3.523 -0.560; H -1.059 -3.270 -1.300"}, {"species": "[SbCl₂(OH)₃]²⁻", "spin": "singlet", "coordination_number": 5, "shape": "irregular, and nearest to square pyramidal", "opposite_each_other": ["Cl and OH", "Cl and OH"], "bonds_to_the_centre": [{"donor": "Cl", "B3LYP-D4_lengths_Å": [3.061, 3.193], "ωB97M-V_bond_orders": [0.19, 0.15]}, {"donor": "OH", "B3LYP-D4_lengths_Å": [2.043, 2.045, 2.055], "ωB97M-V_bond_orders": [0.65, 0.64, 0.62]}], "ωB97M-V_charges_e": {"Sb": 1.5, "Cl, on average": -0.85, "OH, on average": -0.6}, "most_positive_proton": {"on": "O", "ωB97M-V_charge_e": 0.376, "B3LYP-D4_bond_length_Å": 0.974}, "ωB97M-V_levels_eV": {"highest filled": -8.512, "lowest empty": 0.948}, "ωB97M-V_dipole_D": 4.92, "ωB97M-V_SMD_solvation_energy_kJ_per_mol": -743.8, "CCSD_T1_diagnostic": 0.0145, "B3LYP-D4_zero_point_energy_kJ_per_mol": 104.9, "symmetry_number": 1, "searched": {"relaxations by the learned potential": 132, "constitutions ranked by DFT": 5, "forms that DFT began to relax": 6}, "B3LYP-D4_harmonic_wavenumbers_cm⁻¹": "31 56 73 84 116 130 193 210 235 336 367 439 474 490 523 861 886 926 3664 3708 3734", "B3LYP-D4_atoms_Å": "Sb 0.000 0.000 0.000; Cl 2.217 1.767 -1.154; Cl 0.355 -2.814 1.467; O 0.872 0.836 1.647; O -1.010 1.714 -0.513; O -1.676 -0.378 1.110; H 1.649 1.323 1.318; H -0.382 2.260 -1.017; H -1.524 -1.267 1.484"}], "run_times": ["a search by a learned potential (OrbMol-v2, with a cheap continuum), with single points and forces by B3LYP-D4 in C-PCM water in PySCF, 2 runs (9 to 13 atoms): 107 to 209 s each on 8 vCPUs (AMD EPYC, Intel Xeon).", "relaxation of the likeliest forms by B3LYP-D4 in C-PCM water, in PySCF, 2 runs (9 to 13 atoms): 130 to 211 s each on 8 vCPUs (AMD EPYC, Intel Xeon).", "a search by a learned potential (OrbMol-v2, with a cheap continuum), with single points by B3LYP-D4 in C-PCM water in PySCF (3 atoms): 18 s on 8 vCPUs (AMD EPYC).", "relaxation of the likeliest forms by B3LYP-D4 in C-PCM water, in PySCF (3 atoms): 17 s on 4 vCPUs (AMD EPYC).", "vibrations by B3LYP-D4 in C-PCM water, in PySCF, 4 runs (2 to 10 atoms): 5 to 277 s each on 4 vCPUs (AMD EPYC, Intel Xeon).", "def2-TZVPD single points in PySCF, in four functionals in SMD water, and in ωB97M-V also in C-PCM and a vacuum, 6 runs (2 to 10 atoms): 5 to 234 s each on 4 vCPUs (AMD EPYC, Intel Xeon).", "a search of outer waters by a learned potential (OrbMol-v2, with a cheap continuum), 2 runs (45 to 46 atoms): 642 to 867 s each on 32 vCPUs (AMD EPYC).", "relaxation with outer waters by B3LYP-D4 in C-PCM water, in PySCF, 2 runs (45 to 46 atoms): 923 to 925 s each on 16 vCPUs (AMD EPYC, Intel Xeon).", "vibrations with outer waters by B3LYP-D4 in C-PCM water, in PySCF, 2 runs (46 atoms): 1,298 to 1,570 s each on 32 vCPUs (AMD EPYC).", "def2-TZVPD single points in PySCF, in three functionals in SMD water (46 atoms): 884 s on 16 vCPUs (Intel Xeon).", "relaxation by B3LYP-D4 in C-PCM water, in PySCF (2 atoms): 17 s on 4 vCPUs (AMD EPYC)."]}